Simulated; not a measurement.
{"formula": "GaHfSbO6", "space_group": "P4_2nm", "property": "orbital make-up of the electronic states", "method": {"name": "r²SCAN, with Löwdin's projections of the states", "program": "our DFT code", "known_error": "In our tests on 61 crystals, our DFT code and VASP agreed within 0.05 eV on a centre and 1 point on a share nine times in ten, but another choice of orbitals often changes a share by 10 to 60% of itself, and typically moves a centre by 0.1 eV, or by 0.3 for an early metal's d and 0.7 for a metal's p."}, "notes": ["Our DFT code projects the states on free atoms' orbitals, made orthogonal by Löwdin's method, and our own script averages over energy, so counts and shares are approximate.", "A shell's centre is the mean energy of the middle 80% of its filled states, over all its element's atoms, and its marks are the means around their 10% and 90% points. Its count includes its share of the bonds, so a formally empty shell has one too.", "What a shell has below the lowest energy that is counted, as in the 2s bands of N, O and F, is left out, so its count can be short.", "Energies are from the valence-band top, and states are counted down to −12 eV, or −17 for Ga 4s and Sb 5s. A shell may have gaps between its marks, so its centre is a mean and needn't be a level. Weight in a distant band can pull a mark far out, and the centre too.", "The shares of the highest filled and the lowest empty state are means over any states that are degenerate with them. Those within 0.3 eV can differ, since a flatter band nearby can outweigh that state.", "The rest of the states lies in shells that aren't named, such as most elements' outer s, or in no orbital, as between the atoms. At the lowest empty state it is so large that the named shells are a poor description. Most metals' empty p shells aren't projected on, so their neighbours' counts and shares take in part of that weight.", "These states are calculated without spin–orbit coupling, which would split Hf 5d and Sb 5p.", "The remaining notes are on the crystal's structure and ground state.", "The gap in r²SCAN is typically 20 to 30% too narrow, by our tests."], "structure": {"cell": {"a": 4.693, "c": 9.307}, "sites": [["Ga", "2a", 0, 0, 0], ["Hf", "2a", 0, 0, 0.3317], ["Sb", "2a", 0, 0, 0.6669], ["O", "4c", 0.1878, 0.1878, 0.8328], ["O", "4c", 0.1988, 0.1988, 0.5064], ["O", "4c", 0.2002, 0.2002, 0.1621]], "relaxed_in": "r²SCAN", "starting_structure": "a calculated one from the Alexandria database"}, "values": {"filled_shells": {"Ga 4s": {"electrons_per_atom": 0.5, "centre_eV": -6.14, "lower_mark_eV": -8.1, "upper_mark_eV": -4.0}, "Ga 4p": {"electrons_per_atom": 0.7, "centre_eV": -4.04, "lower_mark_eV": -5.9, "upper_mark_eV": -2.3}, "Hf 5d": {"electrons_per_atom": 1.6, "centre_eV": -3.53, "lower_mark_eV": -6.1, "upper_mark_eV": -1.5}, "Sb 5s": {"electrons_per_atom": 0.7, "centre_eV": -8.24, "lower_mark_eV": -8.8, "upper_mark_eV": -6.3}, "Sb 5p": {"electrons_per_atom": 1.1, "centre_eV": -4.85, "lower_mark_eV": -6.2, "upper_mark_eV": -3.0}, "O 2p": {"electrons_per_atom": 5.0, "centre_eV": -2.61, "lower_mark_eV": -5.7, "upper_mark_eV": -0.9}}, "shares_within_0.3_eV_of_the_valence_band_top_percent": {"O 2p": 99, "the rest": 1}, "shares_within_0.3_eV_of_the_conduction_band_bottom_percent": {"Sb 5s": 27, "O 2p": 20, "Ga 4s": 15, "Ga 4p": 1, "Hf 5d": 1, "the rest": 36}, "shares_of_the_highest_filled_state_percent": {"O 2p": 99}, "shares_of_the_lowest_empty_state_percent": {"Sb 5s": 26, "O 2p": 17, "Ga 4s": 17, "the rest": 40}}, "ground_state": {"method": "r²SCAN", "program": "our DFT code", "energy_above_hull_meV_per_atom": 35, "magnetic_order": "none"}, "run_times": {"this_property": ["Our DFT code, r²SCAN single point with density of states (18 atoms, 108 k-points, 864-point k-mesh for the density of states): 29 s on 16 vCPUs (AMD EPYC)."]}}